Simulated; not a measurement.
{"formula": "CuInHfSe2S", "space_group": "Cmcm", "property": "spin–orbit splittings at the band edges", "method": {"name": "r²SCAN with spin–orbit coupling", "program": "dft", "known_error": "In our tests on 11 semiconductors with no atom heavier than tellurium, r²SCAN's split-off energies were typically 5% under the measured ones (in Carrier and Wei, arXiv:cond-mat/0403409), while its gaps are usually too narrow, and its spin splittings have had only one test against measurement (Sakano et al., arXiv:1205.3005)."}, "notes": ["The bands, and so the gap, were made self-consistent with spin–orbit coupling, with no atom moved.", "The crystal has an inversion, which with time reversal keeps every level twofold, so no band's spins are split.", "The remaining notes are on the crystal's structure and ground state.", "r²SCAN puts Cu's and Ag's filled d levels too high, so such a compound's gap is typically 0.6 to 1.1 eV too narrow, and can close."], "structure": {"cell": {"a": 3.787, "b": 14.353, "c": 9.839}, "sites": [["Cu", "4c", 0, 0.4644, 0.25], ["In", "4c", 0, 0.7316, 0.25], ["Hf", "4a", 0, 0, 0], ["Se", "8f", 0, 0.3706, 0.0474], ["S", "4c", 0, 0.0574, 0.25]], "relaxed_in": "r²SCAN", "starting_structure": "a calculated one from the Open Quantum Materials Database"}, "values": {"r²SCAN_gap_without_the_coupling_eV": 0.73, "r²SCAN_gap_with_the_coupling_eV": 0.72, "valence_top_at": "Γ", "conduction_bottom_at": "Γ", "valence_spin_splitting_meV": 0, "valence_spin_splitting_coefficient_α_eV_Å": 0, "conduction_spin_splitting_meV": 0, "conduction_spin_splitting_coefficient_α_eV_Å": 0}, "ground_state": {"method": "r²SCAN", "program": "dft", "energy_above_hull_meV_per_atom": 71, "magnetic_order": "none"}, "notes_on_the_results": {"notes": ["Without the coupling, neither edge is a threefold level that lies clear of the other bands, so no split-off energy is given."]}, "run_times": {"this_property": ["r²SCAN+SOC single point with band energies (12 atoms, 81 k-points, with a search for the band edges over many further k-points): 21 s on 16 vCPUs (AMD EPYC)."]}}